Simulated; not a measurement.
{"film": "amorphous InGaZnO₄ (cooled at 3 K/ps)", "defect": "an oxygen vacancy", "method": "Plane-wave PAW DFT in VASP 6.6.1, with the potentials In_d, Ga_d_GW, Zn, O and H, at 450 eV, in a periodic amorphous cell of about 72 metal atoms, made self-consistent at the one k-point (¼, ¼, ¼). Each run begins with a rough one in PBEsol, which in a charged cell gives a BRMIX warning, as it starts from neutral atoms. Every run is a single point at a structure that r²SCAN relaxed in our DFT code, in a cell that a learned potential had quenched. A defect's structure is a minimum from a search about one site. It needn't be the lowest there, nor its charge the stable one. The cell has one defect for about 100 O, and a uniform background cancels any charge. Its O are matched to the perfect film's by the least movement, which also names any vacant site, and a distance from the defect is from the nearest of that site and its H. The O K edge is the absorption of X-rays by one O's 1s electron, in the dipole approximation, as the mean of three polarisations. The cell is made self-consistent, without spin, with a whole 1s electron or half of one taken from that O and from the cell, in the meta-GGA r²SCAN or LAK. With that density held, the empty levels are found at four special k-points. A line's energy is its level, plus the cost in total energy of the whole hole in the same functional, plus one constant for each method, which puts crystalline ZnO's highest peak at 537.6 eV, the median of seven published spectra, which span 1.1 eV. Lines are Gaussians, 1 eV wide at half height, and there are no vibrations or excitations of a second electron. Everything is for 528 to 548 eV. The edge is where the cross-section first reaches 0.25 Mb, the mean energy is weighted by it, and a peak is a maximum that stands out by 3% of the highest. An initial-state shift is the depth of r²SCAN's 1s level with no hole, less the mean in the perfect cell. For that, the levels of the half of the atoms that lie furthest from the defect are aligned with the perfect cell's. The O is the hydroxyl's, or at a vacancy the one within 4 Å whose level the vacancy changes most, up or down. It's compared with the O at the same site of the perfect film. A film's spectrum would be the mean over all its O. The initial-state shifts aren't corrected for the charged defect's periodic images or background. In, Ga and Zn count as bonded to O within 2.65, 2.35 and 2.5 Å, and to H within 2.45, 2.2 and 2.25, and H to O within 1.3.", "film's_making": "The film is modelled by 8 cubic, periodic and stoichiometric cells of 168 atoms, with no surface and no hydrogen of their own. A learned potential cooled each from a melt, at 3 K/ps from 1,900 to 700 K, at no pressure. r²SCAN relaxed the cells to zero pressure, though a cube keeps a shear stress of about 1 GPa, and aged them: it put a vacancy (neutral, and +2) or a proton at each O, or a hydride beside each metal atom, relaxed, undid that and relaxed again, and kept any form that was over 0.04 eV lower with no O–O or metal–metal bond. A wider search can still find lower ones. A sputtered or ALD film isn't made so, and its structure may differ.", "known_errors": "At three sites in r²SCAN with a whole hole, a 3×3×3 mesh in place of the four k-points changed the cross-section by 1% on average, and moved the edge and peaks by at most 0.1 eV, though a faint peak can come or go. No larger cell was tried, and no second code has repeated a spectrum.", "lab_check": "Six measured peaks of crystalline β-Ga₂O₃, In₂O₃ and Mg(OH)₂ were compared with our nearest ones. On the scale that we had fixed beforehand, from the highest peaks of ZnO and MgO, r²SCAN's with a whole hole were 1.0 eV off on average, or 30% of the peaks' spacing, which misses our bar of 15%. That matched different peaks of MgO, so after seeing the spectra we set the scale here on ZnO alone. On it the miss is 0.5 eV (15%) with a whole hole in either functional, which is no fresh test. Half a hole does as well on the oxides, but gives no separate first peak in the hydroxide. The heights weren't checked, and we found no measured spectrum of a film like these or of a defect.", "series": "O K edges: oxygen vacancies in amorphous InGaZnO₄ (cooled at 3 K/ps)", "cell": {"name": "cell 8, site 93, from a later search", "atoms_with_no_defect": "In24 Ga24 Zn24 O96", "side_Å": 12.8, "film's_density_g/cm³": 5.88}, "charge": "+2", "metals_about_the_vacant_site_in_the_perfect_film": "InGa", "atoms_within_4_Å_of_the_defect_or_described_below,_by_their_numbers_in_this_cell,_xyz_in_Å": "the vacant site: 0.00 0.00 0.00; In 1: -1.68 0.89 1.21; O 87: -2.63 -0.71 -0.24; O 117: -0.65 -0.08 2.68; O 161: 1.58 -0.88 -2.22; O 128: 1.40 1.76 1.82; Zn 66: 2.40 1.61 0.22; Ga 41: 0.89 0.61 -2.94; O 144: 2.02 1.64 -1.76; O 106: -2.37 2.04 -0.41; In 2: 0.25 -2.00 2.44; O 139: -0.81 1.19 -2.87; In 15: -2.56 0.41 -2.02; O 116: 1.80 -2.76 -0.32; Zn 63: -1.92 -2.74 -0.38; Ga 38: 0.96 -2.59 -1.98; O 111: -1.42 -2.74 1.50; O 84: 2.17 -1.10 2.42; O 93: 3.65 0.07 0.06; O 159: -0.79 -3.13 -1.90; O 163: 0.20 3.65 -0.98; O 150: -1.26 3.02 1.93; Ga 43: 2.12 0.60 3.11; Ga 28: 3.41 -1.78 0.01", "about_this_form": ["The film doesn't go back once this defect is undone, so its changes include a lasting rearrangement."], "O": "atom 117", "is": "the most changed O within 4 Å", "neighbours_(and_how_many_O_each_metal_has)": "In at 2.03 Å (5 O), In at 2.13 Å (5 O), In at 2.20 Å (6 O)", "from_the_defect_Å": 2.76, "in_the_perfect_film": "In at 2.09 Å (6 O), In at 2.10 Å (5 O), In at 2.11 Å (6 O)", "moved_from_there_Å": 0.18, "initial-state_shift_in_r²SCAN_eV": 0.1, "of_which_the_change_from_the_perfect_film_eV": 0.61, "absorption_in_the_perfect_film": {"cross-section_in_Mb_at_every_0.5_eV_from_528_eV": {"r²SCAN, whole hole": "0.00 0.00 0.00 0.00 0.01 0.05 0.12 0.25 0.49 0.89 1.17 1.08 0.71 0.43 0.42 0.51 0.58 0.61 0.68 0.72 0.79 0.87 0.84 0.69 0.54 0.49 0.48 0.47 0.41 0.34 0.30 0.28 0.30 0.35 0.38 0.33 0.30 0.29 0.28 0.29 0.30", "r²SCAN, half a hole": "0.00 0.00 0.00 0.01 0.04 0.09 0.16 0.29 0.52 0.85 1.21 1.22 0.79 0.53 0.52 0.58 0.60 0.70 0.77 0.80 0.92 1.06 1.03 0.83 0.71 0.68 0.68 0.62 0.51 0.41 0.36 0.35 0.39 0.42 0.40 0.36 0.34 0.32 0.33 0.33 0.35", "LAK, whole hole": "0.00 0.00 0.00 0.00 0.02 0.06 0.13 0.25 0.49 0.86 1.11 1.03 0.68 0.44 0.44 0.53 0.57 0.59 0.66 0.70 0.76 0.83 0.79 0.66 0.52 0.47 0.46 0.44 0.40 0.34 0.30 0.28 0.30 0.35 0.37 0.33 0.30 0.29 0.28 0.30 0.31"}, "peaks_in_eV_(and_Mb)": {"r²SCAN, whole hole": "533.1 (1.19), 538.6 (0.88), 544.9 (0.38)", "r²SCAN, half a hole": "533.2 (1.30), 538.7 (1.08), 544.5 (0.42)", "LAK, whole hole": "533.1 (1.12), 538.6 (0.83), 544.8 (0.37)"}, "edge_eV": {"r²SCAN, whole hole": 531.51, "r²SCAN, half a hole": 531.38, "LAK, whole hole": 531.5}, "mean_energy_eV": {"r²SCAN, whole hole": 538.19, "r²SCAN, half a hole": 538.32, "LAK, whole hole": 538.2}}, "absorption_with_the_defect": {"cross-section_in_Mb_at_every_0.5_eV_from_528_eV": {"r²SCAN, whole hole": "0.00 0.00 0.00 0.03 0.17 0.36 0.35 0.37 0.49 0.73 0.87 0.80 0.69 0.52 0.44 0.52 0.65 0.68 0.61 0.62 0.67 0.71 0.73 0.71 0.63 0.51 0.47 0.46 0.41 0.33 0.30 0.29 0.30 0.28 0.31 0.39 0.40 0.33 0.29 0.28 0.30", "r²SCAN, half a hole": "0.00 0.00 0.00 0.05 0.20 0.38 0.46 0.49 0.59 0.77 0.85 0.94 0.82 0.57 0.54 0.65 0.74 0.71 0.70 0.74 0.79 0.85 0.90 0.89 0.76 0.66 0.66 0.62 0.49 0.41 0.38 0.36 0.33 0.33 0.40 0.44 0.40 0.34 0.31 0.31 0.34", "LAK, whole hole": "0.00 0.00 0.01 0.07 0.29 0.36 0.27 0.33 0.49 0.72 0.78 0.70 0.65 0.53 0.47 0.55 0.67 0.67 0.60 0.61 0.65 0.69 0.69 0.67 0.61 0.50 0.45 0.44 0.39 0.33 0.29 0.30 0.30 0.29 0.32 0.39 0.39 0.33 0.29 0.28 0.30"}, "peaks_in_eV_(and_Mb)": {"r²SCAN, whole hole": "530.6 (0.37), 533.0 (0.87), 536.3 (0.69), 538.9 (0.73), 545.8 (0.41)", "r²SCAN, half a hole": "533.6 (0.94), 536.1 (0.74), 539.2 (0.92), 545.5 (0.44)", "LAK, whole hole": "530.3 (0.37), 532.8 (0.79), 536.2 (0.69), 538.7 (0.69), 545.7 (0.40)"}, "edge_eV": {"r²SCAN, whole hole": 530.17, "r²SCAN, half a hole": 530.11, "LAK, whole hole": 529.9}, "mean_energy_eV": {"r²SCAN, whole hole": 538.05, "r²SCAN, half a hole": 538.09, "LAK, whole hole": 538.06}}, "change_from_the_perfect_film_eV": {"edge": {"r²SCAN, whole hole": -1.34, "r²SCAN, half a hole": -1.26, "LAK, whole hole": -1.6}, "mean energy": {"r²SCAN, whole hole": -0.13, "r²SCAN, half a hole": -0.23, "LAK, whole hole": -0.15}}, "run_times": ["r²SCAN ground state, with core levels and field gradients, in VASP, 2 runs (167 to 168 atoms): 799 to 880 s each on 16 vCPUs (AMD EPYC).", "r²SCAN single point with a core hole, and its absorption at that density, in VASP, 2 runs (167 to 168 atoms): 2,081 to 2,342 s each on 16 vCPUs (AMD EPYC).", "r²SCAN single point with half a core hole, and its absorption at that density, in VASP, 2 runs (167 to 168 atoms): 2,212 to 2,966 s each on 16 vCPUs (Intel Xeon).", "LAK single point with a core hole, and its absorption at that density, in VASP, 2 runs (167 to 168 atoms): 1,781 to 2,428 s each on 16 vCPUs (AMD EPYC, Intel Xeon).", "LAK ground state, with core levels and field gradients, in VASP, 2 runs (167 to 168 atoms): 767 to 814 s each on 16 vCPUs (AMD EPYC)."]}